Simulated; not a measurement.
{"formula": "BaIrGe3", "space_group": "I4mm", "property": "surface energy and work function", "of": {"face": "(0 0 1)", "terminations": ["Ba, with Ge at 0.90 Å beneath it as cut", "Ir, with 2 Ge at 1.03 Å beneath it as cut"]}, "method": {"name": "r²SCAN on a slab", "program": "dft", "known_error": "In our r²SCAN tests, work functions were 0.2 eV too low on average and up to 0.7 (37 faces of 16 crystals), and five elements' mean surface energies within 21% of measurement; compounds' are untested."}, "notes": ["The surface stress is rough: in our test on one face of a metal, it went from 0.8 to 1.9 N/m with the mesh and the thickness.", "The cut breaks 19.2 Ba–Ge (3.45 Å), 19.2 Ba–Ir (3.58 Å) and 4.8 Ir–Ge (2.46 Å) bonds per nm², for the two new faces together.", "The slab's two sides differ, so its energy and stress are their means, and any pair of numbers is in the order of the terminations.", "The slab is bare and stoichiometric. A learned potential (PET-OMat) chose its cut and starting positions, from which r²SCAN relaxed it, with its middle held. A reconstruction may have been missed, and no other thickness was tried.", "The values leave out spin–orbit coupling."], "caution": "Some of these results are doubtful; see the notes after them.", "values": {"mean_surface_energy_J_per_m2": 1.19, "work_function_eV": [2.07, 5.08], "mean_tensile_surface_stress_averaged_over_directions_N_per_m": 0.6, "outer_atoms_move_out_from_slab_middle_A": [{"Ba": -0.07}, {"Ir": -0.16}]}, "structure": {"cell": {"a": 4.565, "c": 10.23}, "sites": [["Ba", "2a", 0, 0, 0], ["Ir", "2a", 0, 0, 0.3482], ["Ge", "2a", 0, 0, 0.5883], ["Ge", "4b", 0, 0.5, 0.2473]], "relaxed_in": "r²SCAN", "starting_structure": "a calculated one from the Materials Project", "slab": {"atoms": 15, "thickness_A": 15.3, "surface_cell": {"a": 4.56, "b": 4.56, "gamma": 90.0}}}, "ground_state": {"method": "r²SCAN", "program": "dft", "energy_above_hull_meV_per_atom": 0, "magnetic_order": "none"}, "notes_on_the_results": {"notes": ["The final run leaves forces of up to 0.33 eV/Å, so the slab isn't fully relaxed.", "Another cut of this face gives 1.1 J/m², as the mean of its two sides."]}, "run_times": {"this_property": ["The learned potential PET-OMat, first guess at the structure, which DFT may not use (5 atoms): 8 s on 4 vCPUs (Intel Xeon).", "The learned potential PET-OMat, screening and relaxations of candidate slabs, 3 runs (at most 112 atoms): from 27 s (1 face) to 2.2 min (12 faces) on 16 vCPUs, summing to 3.4 min.", "r²SCAN relaxation in a fixed cell, 5 runs (cell with vacuum): from 17 s (15 atoms, 64 k-points, 5 steps) to 3.5 min (40 atoms, 30 k-points, 9 steps) on 16 vCPUs, summing to 6.5 min.", "r²SCAN single point, 7 runs: from 40 s (10 atoms, 1,053 k-points) to 2.8 min (40 atoms, 63 k-points, cell with vacuum) on 16 vCPUs (AMD EPYC), summing to 8.4 min.", "r²SCAN single point, 3 runs: from 29 s (15 atoms, 144 k-points, cell with vacuum) to 52 s (5 atoms, 2,304 k-points) on 4 vCPUs (AMD EPYC), summing to 2.0 min.", "Together these used 5.0 vCPU-hours.", "These runs were for 5 cuts of its faces together."]}}